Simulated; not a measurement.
{"film": "amorphous InGaZnO₄ (cooled at 270 K/ps)", "defect": "one added O", "series": "Added O atoms in amorphous InGaZnO₄ (cooled at 270 K/ps), from site to site", "method": "Plane-wave PAW DFT in our DFT code, at the one k-point (¼, ¼, ¼) and at the film's own fixed lattice. r²SCAN found the structures, with the middle of a smooth cutoff at 330 eV in the searches and then at 540 eV. HSE06, DD-PBE0 and HISS are single points at those structures, at 510 eV. DD-PBE0 has 1/ε∞ = 0.279 of exact exchange, by the film's calculated ε∞, and HISS is a double range-separated hybrid. An even number of electrons was relaxed without spin, and then tested for a lower magnetic state in r²SCAN, but in the hybrids only at a peroxide's saddles with a narrow gap. \"HSE06, relaxed\" is no single point, but has each structure converged again in HSE06. At each charge DFT relaxed starting structures about the site. Where a first round of those gave a form of the wanted sort, with an even number of electrons, a learned potential proposed more. The lowest form of that sort was taken, which needn't be the lowest in the cell. Where hops were searched, it then settled, step by step, into any lower minimum that it reaches with its charge kept, either over less than 0.2 eV or, if that minimum is no hop away, by a way no higher than its lowest hop. The film wasn't annealed about it. At −2 the added O is an oxide ion like the rest, and is taken to be the one that is left over when all O are matched to the perfect film's sites by the least movement. At 0 two O are bonded, as a peroxide. The first starts lay within about 3.5 Å of the chosen O, and were followed wherever they relaxed to. The charge −1, which has one hole within 4.2 Å of the added O, was searched from their forms. A single hole counts as trapped if two atoms have at least 0.45 of its spin in r²SCAN, by Hirshfeld's moments. r²SCAN tends to spread a hole, and to distort the film too little about it. It may find none where a hybrid would, and the hybrids' single points may bind one too weakly. That, or a missed form, would make the correlation energy U too low. So a hole was also relaxed in HSE06 directly, with the metals pushed back from one O near the defect, and the spin set there. It began from r²SCAN's lowest minimum, or from the form with no hole, and r²SCAN's starts may include its result. In \"HSE06, relaxed\", levels and comparisons between sites take the lower of the two forms, unless that hole went over 4.2 Å away. Where it's over 0.1 eV the lower, those comparisons leave out the other methods' values that involve this charge, as a film's means always do. They leave out those values in every method where HSE06's hole didn't stay at the defect, and r²SCAN's lies over 0.2 eV above one that spread or went elsewhere. A formation energy has the Fermi level at the same method's conduction edge, counts O from ½O₂ at rest, and has Kumagai and Oba's correction for a charge's images. A level (q/q′) is the Fermi level at which those charges' lowest forms tie. Unless they say otherwise, levels are counted from the same method's conduction edge in the perfect cell, with its atoms at rest, so a positive one is in the band. The valence edge is that cell's highest filled level, and a level under it means that the holes would rather be in the band. Two charges' forms may lie at different places, and what is calculated from both then includes the energy of that move. The edges are from a 2×2×2 mesh through Γ. Electrons that spread over more than a quarter of the atoms are the band's, and give no value. Atoms' charges and spins, lengths and harmonic wavenumbers are r²SCAN's, the last with all but the defect's own atoms held. A free energy adds the ideal gases, those atoms' modes and an O₂'s spin states, less the chosen O's three modes for each O of the film that those atoms include or replace, and no other change in the film's vibrations or edges. To see whether the glass itself had relaxed, each of r²SCAN's forms was undone and relaxed, which can miss a gain. A form one hop away wasn't, and may include one. It's the end of a hop that was recorded, and others may end lower. In, Ga and Zn count as bonded to O, F or N within 2.65, 2.35 and 2.5 Å, and to Cl within 0.35 more. Two anions are bonded within 2.1 Å, or 2.3 with Cl. A metal's count of O leaves out an added O₂. Its bond to O is broken or made if it passes that length by 0.15 Å on both sides. Coordinates are in Å from the middle of the defect's anions, or from the O that has most of a lone hole, as are a form's distances to the chosen site and to other forms. The film's change leaves out any atom that is added or taken out, with its bonds.", "film's_making": "The film is modelled by 8 cubic, periodic and stoichiometric cells of 168 atoms, with no surface and no hydrogen of their own. A learned potential cooled each from a melt, at 270 K/ps from 1,900 to 700 K, at no pressure. r²SCAN relaxed the cells to zero pressure, though a cube keeps a shear stress of about 1 GPa, and aged them: it put a vacancy (neutral, and +2) or a proton at each O, or a hydride beside each metal atom, relaxed, undid that and relaxed again, and kept any form that was over 0.04 eV lower with no O–O or metal–metal bond. A wider search can still find lower ones. A sputtered or ALD film isn't made so, and its structure may differ.", "known_errors": "At 30 sites of ten such defects in three compositions, r²SCAN's search was repeated with up to twice the starts and other random shakes. Of their 55 forms, 51 kept their energy within 0.05 eV. The other four differed by 0.3 to 0.5 eV (20 to 35% of r²SCAN's mean gap), two each way, so a search can miss a lower form. In cells four times as large, relaxed again in r²SCAN at the lower cutoff and with no new search, 55 formation energies moved by 0.13 eV, and 39 levels by 0.12 (root mean squares; both about 9% of that gap). Those of charged added O, of two holes and of two trapped electrons moved by up to 0.5. At the same structures, 16 r²SCAN levels differed in VASP by 0.04 eV, and 47 formation energies by 0.08 (root mean squares; 3 and 6% of that gap). From each method's conduction edge, 27 two-electron levels of added O, and of N, F or Cl in an O's place, lay on average 0.60 eV higher in r²SCAN than in the RPA with G₀W₀'s edge, and 0.42 higher in HSE06 (20 and 14% of G₀W₀'s gap). DD-PBE0's and HISS's differed from the RPA's by 2 and 4% of it (root mean squares).", "lab_check": "No energy or level of this defect in an amorphous film was compared with a measurement, so those and their trends with composition are unchecked. We found no sound measured energy of a peroxide of In, Ga or Zn. In crystals, the enthalpies of making Li₂O₂, SrO₂ and BaO₂ from their metals' oxides and O₂ were compared with measured ones, at 298 K and with r²SCAN's harmonic modes. HSE06's were too high by 0.29 eV for each added O (a root mean square; 49% of their size), which misses our bar of 0.2 eV, DD-PBE0's by 49%, HISS's by 41% and r²SCAN's by 27%. HSE06's changes between metals were off by 17% of the measured changes, within our bar of 50%. HSE06's gap of amorphous InGaZnO₄ is 21% under measured ones, and DD-PBE0's and HISS's are 8 to 9% over.", "cell": {"atoms": "In24 Ga24 Zn24 O96", "side_Å": 13.01, "film's_density_g/cm³": 5.75}, "site": "cell 3, site 167, an O that was chosen at random, apart from its cell's others", "cell's_gap_eV": {"r²SCAN": 1.24, "HSE06": 2.32, "DD-PBE0": 3.29, "HISS": 3.19, "HSE06, relaxed": 2.4}, "calculated_static_permittivity_in_the_correction": 12.3, "charges": [{"charge": "0", "starting_structures": "48", "it_is": "a peroxide ion", "bonds": ["O–O at 1.513 Å"], "its_anions": [{"atom": "O", "its_metals_(and_how_many_O_each_has)": "Ga at 1.84 Å (4 O), Zn at 2.01 Å (4 O)", "Bader_charge_e": -0.77}, {"atom": "O", "its_metals_(and_how_many_O_each_has)": "In at 2.13 Å (6 O)", "Bader_charge_e": -0.64}], "from_the_chosen_site_Å": 3.49, "film's_change": {"furthest_move": "In by 0.60 Å", "move_over_0.5_Å": "1 In", "bonds_made": "1 In–O"}, "atoms_within_3.5_Å_xyz": "O -0.75 -0.11 0.01; O 0.75 0.11 -0.01; Ga -1.07 0.62 1.66; Zn -1.24 0.42 -1.87; In 1.17 -1.78 -0.88; O 0.04 -0.96 -2.47; O 0.10 -0.08 2.83; O -0.90 2.41 1.18; O 0.19 -2.84 0.90; O 0.00 1.89 -2.41; Zn 0.45 -2.06 2.65; In -0.51 3.25 -0.83", "its_own_atoms'_wavenumbers_cm⁻¹": [834, 639, 435, 299, 232, 155], "formation_energy_eV": {"r²SCAN": 0.93, "HSE06": 1.08, "DD-PBE0": 1.08, "HISS": 1.07, "HSE06, relaxed": 1.08}, "to_add_for_a_free_energy_eV": {"against": "0.2 bar of O₂"}}, {"charge": "−1", "starting_structures": "14, of which 13 spread the hole over many atoms", "its_anions": [{"atom": "O", "its_metals_(and_how_many_O_each_has)": "In at 2.14 Å (6 O), In at 2.19 Å (6 O)", "Bader_charge_e": -0.79, "spin": 0.8}], "atoms_with_at_least_0.1_of_the_hole's_spin": [{"atom": "O", "its_metals_(and_how_many_O_each_has)": "In at 2.14 Å (6 O), In at 2.19 Å (6 O)", "Bader_charge_e": -0.79, "spin": 0.8, "is_the_defect's_own_atom": true}, {"atom": "O", "its_metals_(and_how_many_O_each_has)": "Zn at 1.86 Å (4 O), Zn at 1.93 Å (4 O), In at 2.07 Å (6 O)", "Bader_charge_e": -1.22, "spin": 0.16, "from_the_first_Å": 2.7, "is_the_defect's_own_atom": false}], "from_the_chosen_site_Å": 5.17, "film's_change": {"furthest_move": "O by 0.45 Å"}, "atoms_within_3.5_Å_xyz": "O 0.00 0.00 0.00; In -1.26 -1.70 0.33; In -0.53 0.42 -2.09; O 0.86 -1.10 -2.31; O -2.06 -1.10 -1.53; O 0.55 -2.78 0.89; O -2.87 -0.34 0.91; O -2.14 1.78 -1.49; O 1.01 1.73 -2.60; Zn -3.33 0.27 -0.87", "formation_energy_eV": {"r²SCAN": 0.3, "HSE06": 0.38, "DD-PBE0": -0.07, "HISS": -0.19, "HSE06, relaxed": 0.32}, "of_which_the_images'_correction_in_r²SCAN_eV": 0.12, "the_hole_as_it_relaxed_in_HSE06_directly,_with_that_method's_lengths_and_spins": {"its_anions": [{"atom": "O", "its_metals_(and_how_many_O_each_has)": "Zn at 1.92 Å (4 O), Zn at 2.13 Å (4 O), In at 2.19 Å (5 O), In at 2.22 Å (6 O)", "spin": 0.26}], "atoms_with_at_least_0.1_of_the_hole's_spin": [{"atom": "O", "its_metals_(and_how_many_O_each_has)": "Zn at 1.92 Å (4 O), Zn at 2.13 Å (4 O), In at 2.19 Å (5 O), In at 2.22 Å (6 O)", "spin": 0.26, "is_the_defect's_own_atom": true}, {"atom": "O", "its_metals_(and_how_many_O_each_has)": "Ga at 1.85 Å (4 O), Zn at 1.86 Å (4 O), In at 2.09 Å (6 O)", "spin": 0.25, "from_the_first_Å": 2.55, "is_the_defect's_own_atom": false}, {"atom": "Zn", "spin": 0.15, "from_the_first_Å": 1.92, "is_the_defect's_own_atom": false}, {"atom": "O", "its_metals_(and_how_many_O_each_has)": "Zn at 1.95 Å (4 O), In at 2.10 Å (5 O), In at 2.16 Å (5 O)", "spin": 0.12, "from_the_first_Å": 3.79, "is_the_defect's_own_atom": false}], "from_the_chosen_site_Å": 5.22, "from_the_other_charges'_forms_Å": {"0": 6.7, "−2": 0.1}, "film's_change": {"furthest_move": "Zn by 0.91 Å", "move_over_0.5_Å": "3 Zn, 1 O and 1 In", "bonds_broken": "2 In–O and 3 Zn–O", "bonds_made": "1 Zn–O"}, "formation_energy_eV": {"HSE06, relaxed": 0.27}}}, {"charge": "−2", "starting_structures": "39", "it_is": "an oxide ion", "its_anions": [{"atom": "O", "its_metals_(and_how_many_O_each_has)": "Zn at 1.97 Å (4 O), Zn at 2.04 Å (4 O), In at 2.11 Å (5 O), In at 2.20 Å (6 O)", "Bader_charge_e": -1.3}], "from_the_chosen_site_Å": 5.22, "film's_change": {"furthest_move": "O by 1.04 Å", "move_over_0.5_Å": "1 O, 3 Zn and 1 In", "bonds_broken": "2 In–O and 3 Zn–O", "bonds_made": "1 Zn–O"}, "atoms_within_3.5_Å_xyz": "O 0.00 0.00 0.00; Zn 1.74 -0.93 -0.04; Zn -1.47 -0.97 1.03; In -1.20 1.54 -0.81; In 0.63 1.29 1.67; O 2.10 -0.16 1.68; O -2.77 0.00 -0.04; O -0.99 2.40 1.04; O 1.83 -1.16 -1.91; O -0.93 -0.05 2.75; O -1.27 -1.94 -1.86; Ga 0.24 -1.56 -2.75; O 0.27 2.83 -1.70; Zn -2.87 -0.87 -1.77; O -1.44 -2.95 1.19", "its_own_atoms'_wavenumbers_cm⁻¹": [579, 401, 379], "highest_filled_Kohn–Sham_level,_where_it's_over_the_valence_edge_and_lies_at_the_defect,_from_the_conduction_edge_eV": {"r²SCAN": -0.57, "HSE06": -1.71, "DD-PBE0": -2.69, "HISS": -2.58, "HSE06, relaxed": -1.78}, "formation_energy_eV": {"r²SCAN": -0.97, "HSE06": -1.17, "DD-PBE0": -2.02, "HISS": -2.13, "HSE06, relaxed": -1.23}, "of_which_the_images'_correction_in_r²SCAN_eV": 0.42, "to_add_for_a_free_energy_eV": {"against": "0.2 bar of O₂", "100 °C": 0.39}}], "between_the_charges'_forms_in_r²SCAN_Å": {"0 and −1": 2.3, "0 and −2": 6.7, "−1 and −2": 6.8}, "levels_from_the_conduction_edge_eV": {"(0/−2)": {"r²SCAN": -0.95, "HSE06": -1.13, "DD-PBE0": -1.55, "HISS": -1.6, "HSE06, relaxed": -1.15}, "(0/−1)": {"r²SCAN": -0.63, "HSE06": -0.71, "DD-PBE0": -1.15, "HISS": -1.25, "HSE06, relaxed": -0.81}, "(−1/−2)": {"r²SCAN": -1.27, "HSE06": -1.54, "DD-PBE0": -1.95, "HISS": -1.94, "HSE06, relaxed": -1.5}}, "those_levels_over_the_valence_edge_eV": {"(0/−2)": {"r²SCAN": 0.29, "HSE06": 1.2, "DD-PBE0": 1.74, "HISS": 1.59, "HSE06, relaxed": 1.25}, "(0/−1)": {"r²SCAN": 0.61, "HSE06": 1.62, "DD-PBE0": 2.14, "HISS": 1.93, "HSE06, relaxed": 1.6}, "(−1/−2)": {"r²SCAN": -0.03, "HSE06": 0.78, "DD-PBE0": 1.34, "HISS": 1.25, "HSE06, relaxed": 0.91}}, "correlation_energy_U,_the_second_electron's_level_less_the_first's_eV": {"r²SCAN": -0.64, "HSE06": -0.84, "DD-PBE0": -0.8, "HISS": -0.69, "HSE06, relaxed": -0.69}, "stablest_of_these_charges_at_the_conduction_edge,_before_any_hop": {"r²SCAN": "−2", "HSE06": "−2", "DD-PBE0": "−2", "HISS": "−2", "HSE06, relaxed": "−2"}, "those_methods_agree_on_it": true, "notes": ["At charge −2, this is the form into which it settled while its hops were searched, 0.32 eV under the first search's lowest in r²SCAN.", "At charge −1, r²SCAN's search also reached a form that is 0.49 eV lower, but isn't counted, as it spreads its hole over many atoms.", "In r²SCAN the level (−1/−2) is under the valence edge, so that charge's holes would rather be in the band."], "note_on_the_runs": "A run of rough relaxations has up to four, with the time of all and the steps of the longest.", "run_times": ["rough r²SCAN relaxations of a search, in our DFT code, 43 runs (168 to 169 atoms): 86 to 2,061 s each on 4 vCPUs (AMD EPYC, Intel Xeon).", "relaxations with a learned potential, and not DFT, 2 runs (169 atoms): 8 s each on one shared H100.", "r²SCAN relaxation and single point, in our DFT code, 8 runs (168 to 169 atoms): 163 to 1,127 s each on 8 vCPUs (AMD EPYC, Intel Xeon).", "single points in HSE06, DD-PBE0, HISS, with the search for lower states, in our DFT code, 4 runs (169 atoms): 46 to 135 s each on one H100.", "HSE06 relaxation and single point, in our DFT code, 6 runs (169 atoms): 22 to 82 s each on one H100.", "r²SCAN force constants by finite differences, in our DFT code, 4 runs (168 to 169 atoms): 218 to 601 s each on 8 vCPUs (AMD EPYC, Intel Xeon).", "the molecule O₂ in each method, in our DFT code (2 atoms): 69 s on one H200.", "rough r²SCAN relaxations of a search, in our DFT code (168 atoms): 48 s on 8 vCPUs (AMD EPYC).", "single points in HSE06, DD-PBE0, HISS, with the search for lower states, in our DFT code (168 atoms): 41 s on one H200.", "HSE06 relaxation and single point, in our DFT code (168 atoms): 22 s on one H200.", "single points in r²SCAN, HSE06, DD-PBE0, HISS, with the search for lower states, in our DFT code (168 atoms): 120 s on one H200.", "single points in HSE06, with the search for lower states, in our DFT code (168 atoms): 39 s on one H200."]}